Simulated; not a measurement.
{"formula": "CaPt5", "space_group": "P6/mmm", "property": "Bader charges", "method": {"name": "r²SCAN, with Bader's analysis of the density", "program": "our DFT code", "known_error": "In our tests on over 100 crystals, our DFT code's and VASP's mean charges of an element differed by 0.01 e in the median, and by about 0.3 e at most, in perchlorates, where our DFT code's match a calculation with all the electrons."}, "notes": ["Sites are numbered by element in the order of the structure's list, and are given only where an element's atoms differ by 0.05 e or more.", "A Bader charge is not an oxidation state: in a salt it's usually smaller, and in an alloy it also counts how the atoms share the space.", "Our own script averages the atoms' charges, and gives any maximum of the density on a bond between two like atoms of a non-metal or metalloid to those atoms.", "Electrons between the atoms, as in an electride, count as an atom's unless the density has a maximum there.", "The values leave out spin–orbit coupling."], "values": {"mean_charges_e": {"Ca": 1.51, "Pt": -0.3}, "charges_of_unlike_sites_e": {"Pt1": -0.34, "Pt2": -0.27}, "mean_basin_volumes_Å3": {"Ca": 13.2, "Pt": 19.1}}, "structure": {"cell": {"a": 5.353, "c": 4.386}, "sites": [["Ca", "1a", 0, 0, 0], ["Pt", "2c", "1/3", "2/3", 0], ["Pt", "3g", 0.5, 0, 0.5]], "relaxed_in": "r²SCAN", "starting_structure": "a calculated one from the Materials Project"}, "ground_state": {"method": "r²SCAN", "program": "our DFT code", "energy_above_hull_meV_per_atom": 0, "magnetic_order": "none"}, "run_times": {"this_property": ["Our DFT code, r²SCAN single point with Bader charges (6 atoms, 891 k-points): 15 s on 4 vCPUs (AMD EPYC)."]}}